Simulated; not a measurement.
{"formula": "Hf3ZnN", "space_group": "C2/m", "property": "plasma frequency and Fermi velocity", "method": {"name": "r²SCAN", "program": "The DFT code and BoltzTraP2 26.3.1", "known_error": "In our tests on 28 metals, its plasma frequencies missed the measured ones by 13% in the median and were mostly too high, most of all in the magnets Fe and FeSn, at 1.7 and 2.6 times the measured."}, "notes": ["BoltzTraP2 interpolated the bands from 2732 irreducible k-points. The sums over the Fermi surface are at 300 K, without spin–orbit coupling. The plasma frequency is Drude's, unscreened. All electrons are taken to have one mean free path λ, which isn't calculated. Correlations that make electrons heavier are left out."], "values": {"plasma_frequency_eV": 2.0, "rms_fermi_velocity_1e5_m_per_s": 2.88, "resistivity_times_mean_free_path_1e-16_ohm_m2": 39.6, "lowest_plasma_frequency_eV": 1.67, "highest_plasma_frequency_eV": 2.3, "resistivity_times_mean_free_path_along_best_axis_1e-16_ohm_m2": 30.4, "resistivity_times_mean_free_path_along_worst_axis_1e-16_ohm_m2": 50.5}, "structure": {"cell": {"a": 10.244, "b": 4.526, "c": 7.696, "beta": 112.63}, "sites": [["Hf", "4i", 0.11, 0, 0.2057], ["Hf", "4i", 0.1495, 0, 0.6534], ["Hf", "4i", 0.3571, 0, 0.0688], ["Zn", "4i", 0.4047, 0, 0.5688], ["N", "4i", 0.1206, 0, 0.923]], "relaxed_in": "r²SCAN", "starting_structure": "a calculated one from the Alexandria database"}, "ground_state": {"method": "r²SCAN", "program": "dft", "energy_above_hull_meV_per_atom": 75, "magnetic_order": "none"}, "notes_on_the_results": {"notes": ["The plasma frequency is 2.30 eV at 11° from [101], 1.97 at 6° from [10−1] and 1.67 along b, with a root mean square of 2.00. On their own k-mesh, these sums have 0.30 states per eV and atom at the Fermi level.", "The resistivity times λ is 30.4 × 10⁻¹⁶ Ω m² at 21° from the normal to the ab plane, 43.3 at 7° from [10−1] and 50.5 along b, with a harmonic mean of 39.6.", "The remaining notes are on the crystal's structure and ground state.", "The crystal lies 75 meV per atom above another structure of this formula, one from the Materials Project in space group Cmcm."]}, "run_times": {"this_property": ["r²SCAN single point with band energies, 8 runs (10 atoms, 300 k-points): from 15 s (bands at 320 k-points) to 42 s (bands at 1,366 k-points) on 16 vCPUs (AMD EPYC), summing to 3.8 min.", "BoltzTraP2, band interpolation and Boltzmann transport, 4 runs (10 atoms, 4 bands): from 3 s (137 irreducible k-points) to 44 s (2,732 irreducible k-points) on 4 vCPUs (AMD EPYC), summing to 58 s.", "Together these used 64 vCPU-minutes."]}}